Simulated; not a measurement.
{"formula": "Au2Sb3", "space_group": "R-3m", "property": "relaxed structure and formation energy", "method": {"name": "r²SCAN", "program": "dft", "known_error": "On compounds other than oxides and halides in our tests, it missed measured formation enthalpies by 0.06 eV per atom and volumes by 1.6% on average. Its competing phases and elements may have used any of our builds. Put on one zero, their energies agreed within 0.13 meV per atom in nine of ten, but about one magnetic run in fifty ended in another state."}, "notes": ["A learned potential took the relaxation's first steps, and DFT finished it. No distortion of lower symmetry was looked for, except any that an order of spins or orbitals brings, so the crystal may be unstable against one.", "The values with spin–orbit coupling rest on a further run, with no atom moved. All the others leave it out.", "The hull is built from a list of measured and predicted phases of these elements, in the same method. Most of those were relaxed by a learned potential and then loosely by DFT, which in a few left the potential's cell as it was.", "In our tests the cohesive energies of 22 transition metals missed by 0.4 eV per atom on average, and a compound carries its elements' errors in proportion.", "The states at the Fermi level are averaged over about 0.1 eV.", "A label such as Sb1 counts that element's sites, in the structure's order.", "The formation energy is relative to fcc Au and rhombohedral Sb."], "structure": {"cell": {"a": 4.124, "c": 24.592}, "sites": [["Au", "6c", 0, 0, 0.3979], ["Sb", "3a", 0, 0, 0], ["Sb", "6c", 0, 0, 0.2058]], "relaxed_in": "r²SCAN", "before_relaxation": {"source": "a calculated one from the Alexandria database", "space_group": "R-3m", "cell": {"a": 4.12, "c": 25.272}, "sites": [["Au", "6c", 0, 0, 0.3983], ["Sb", "3a", 0, 0, 0], ["Sb", "6c", 0, 0, 0.2059]]}}, "values": {"formation_energy_eV_per_atom": -0.013, "energy_above_hull_meV_per_atom": 41, "cohesive_energy_eV_per_atom": 2.91, "band_gap_eV": 0.0, "states_at_fermi_level_per_eV_per_atom": 0.47, "unenhanced_sommerfeld_coefficient_mJ_per_K2_per_mol_of_atoms": 1.11, "density_g_per_cm3": 10.44, "volume_Å3_per_atom": 24.15, "magnetic_order": "none", "formation_energy_with_spin_orbit_eV_per_atom": -0.02, "band_gap_with_spin_orbit_eV": 0.0, "states_at_fermi_level_with_spin_orbit_per_eV_per_atom": 0.45, "dimensions_of_bonding": 3, "is_polar": false, "nearest_neighbours_Å": {"Au–Sb": 2.84}, "neighbours": {"Au": "6 Sb (3 at 2.84 and 3 at 2.86 Å) [octahedron]", "Sb1": "6 Au at 2.86 Å [octahedron]", "Sb2": "3 Au at 2.84 Å and 3 Sb at 3.06 Å"}, "shortest_distances_of_other_pairs_Å": {"Au–Au": 3.97}, "lowest_mixture_of_other_formulas": [{"formula": "AuSb2", "space_group": "Pa-3", "share_of_atoms": 0.9, "formation_energy_eV_per_atom": -0.059, "structure_is_from": "the Materials Project"}, {"formula": "Au", "share_of_atoms": 0.1}], "energy_above_that_mixture_meV_per_atom": 41}, "notes_on_the_results": {"notes": ["An estimate puts this formula's other structure higher. It rests on a stored DFT result in the DFT code's r²SCAN+rVV10, shifted by a fit to the scale of the DFT code's r²SCAN. Only the shift depends on a structure that a learned potential relaxed. The nearest is in space group C2/m, and is estimated to lie about 25 meV per atom higher.", "The relaxed crystal is itself among the listed phases, one from Alexandria.", "No lower state came from starting with parallel spins."]}, "run_times": {"relaxation_and_ground_state": ["The learned potential PET-MAD, first guess at the structure, which DFT may not use (5 atoms): 13 s on 4 vCPUs (AMD EPYC).", "r²SCAN single point, 5 runs (5 atoms): from 5 s (338 k-points, light settings) to 9 s (800 k-points) on 4 vCPUs (AMD EPYC), summing to 34 s.", "r²SCAN relaxation (5 atoms, 392 k-points, 4 steps): 12 s on 4 vCPUs (AMD EPYC).", "r²SCAN relaxation (5 atoms, 800 k-points, 6 steps): 10 s on 16 vCPUs (AMD EPYC).", "r²SCAN single point with band energies (5 atoms, 400 k-points, bands at 213 k-points): 13 s on 4 vCPUs (AMD EPYC).", "r²SCAN single point with density of states (5 atoms, 196 k-points, 1,568-point k-mesh for the density of states): 12 s on 4 vCPUs (AMD EPYC).", "r²SCAN+SOC single point with density of states (5 atoms, 196 k-points, 1,568-point k-mesh for the density of states): 15 s on 16 vCPUs (AMD EPYC).", "Together these used 12 vCPU-minutes."]}}